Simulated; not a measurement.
{"formula": "PbS", "space_group": "Pm-3m", "property": "surface energy and work function", "of": {"face": "(2 2 1)", "termination": "half a plane of Pb, with S at 0.61 Å beneath it as cut"}, "method": {"name": "r²SCAN on a slab", "program": "dft"}, "notes": ["The cut leaves half of one plane on each side, and a face that ends in a whole plane can have very different values.", "The cut breaks 25.2 Pb–S (3.15 Å) bonds per nm², besides 12.6 Pb–Pb (3.64 Å) contacts, for the two new faces together.", "The slab is bare and stoichiometric. A learned potential (PET-OMat) chose its cut and starting positions, from which r²SCAN relaxed it, with its middle held.", "The values leave out spin–orbit coupling."], "caution": "Some of these results are doubtful; see the notes after them.", "structure": {"cell": {"a": 3.637}, "sites": [["Pb", "1a", 0, 0, 0], ["S", "1b", 0.5, 0.5, 0.5]], "relaxed_in": "r²SCAN", "starting_structure": "a calculated one from the Materials Project", "slab": {"atoms": 52, "thickness_A": 15.8, "surface_cell": {"a": 8.13, "b": 10.29, "gamma": 108.4}}}, "values": {"surface_energy_J_per_m2": null, "work_function_eV": null}, "ground_state": {"method": "r²SCAN", "program": "dft", "energy_above_hull_meV_per_atom": 265, "magnetic_order": "none"}, "notes_on_the_results": {"notes": ["More than 3.5 Å below the face, neighbouring atoms move 1.4 Å against each other as the slab relaxes, so it may no longer be a piece of this crystal. The relaxed slab lies lower in energy than the crystal. So its figures are unreliable, and none is given as a value.", "The remaining notes are on the crystal's structure and ground state.", "The crystal lies 265 meV per atom above another structure of this formula, a measured one (COD 9013402) in space group Fm-3m.", "Spin–orbit coupling takes the ground state's density of states at the Fermi level from 0.18 to 0.35 per eV per atom."], "on_the_method": {"known_error": "None applies, since it gives no value."}}, "run_times": {"this_property": ["The learned potential PET-OMat, first guess at the structure, which DFT may not use (2 atoms): 9 s on 4 vCPUs (AMD EPYC).", "The learned potential PET-OMat, screening and relaxations of candidate slabs, 3 runs (at most 112 atoms): from 28 s (1 face) to 2.4 min (7 faces) on 16 vCPUs (AMD EPYC), summing to 3.8 min.", "r²SCAN relaxation in a fixed cell, 3 runs (cell with vacuum): from 28 s (16 atoms, 50 k-points, 6 steps) to 2.9 min (52 atoms, 20 k-points, 12 steps) on 16 vCPUs, summing to 4.6 min.", "r²SCAN single point, 3 runs (cell with vacuum): from 20 s (16 atoms, 120 k-points) to 85 s (52 atoms, 42 k-points) on 16 vCPUs, summing to 2.3 min.", "r²SCAN single point, 3 runs: from 21 s (2 atoms, 4,356 k-points) to 78 s (4 atoms, 2,268 k-points) on 4 vCPUs (Intel Xeon), summing to 2.4 min.", "r²SCAN single point with band energies (20 atoms, 99 k-points, bands at 22 k-points, cell with vacuum): 14 s on 16 vCPUs (AMD EPYC).", "Together these used 3.1 vCPU-hours.", "These runs were for 3 cuts of its faces together."]}}